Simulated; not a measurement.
{"property": "capture of carriers at a defect's level", "host": "α-Al₂O₃", "formula": "Al2O3", "space_group": "R-3c", "defect": "Si on a site of Al next to an interstitial O", "symbol": "Si_Al–O_i", "level": "(-2/-3)", "method": "Every value is calculated by DFT, and not measured, in our plane-wave PAW DFT code. Each is under its method's name: the screened hybrid HSE06; DD-r²SCAN, which is r²SCAN with a share of 1/ε∞ = 0.322 of unscreened exact exchange; the middle-range hybrid HISS; or plain r²SCAN, whose gap is too narrow. The cell has 190 sites, on r²SCAN's lattice, with one mean-value k-point and smooth cutoffs centred on 510 eV (HSE06 and HISS) and 540 eV (DD-r²SCAN and r²SCAN). Each charge's start came from a search of many sites, shapes and spins in r²SCAN and HSE06, on an earlier build. HSE06 relaxed those starts. To find two states that a downhill path joins, one charge's structure is then given the other charge and relaxed. Each method relaxed both states at those spins, and followed each along the line through the minima, with closed shells kept unpolarised. Lower electronic states were searched for at both minima's structures, and not at the other points. The points take a looser SCF tolerance than the default, which moved a test's energy by under 0.2 meV. Where the carrier leaves its orbital on the defect, the difference of the two curves is extended as a straight line. Levels have Kumagai and Oba's correction (Phys. Rev. B 89, 195205), and count from that method's own band edges. The ions beyond the cell are added, as a second vibration that a point charge displaces, to the relaxation energies, Huang–Rhys factors, light, barriers and cross-sections. Cross-sections follow Alkauskas, Yan and Van de Walle (Phys. Rev. B 90, 075202), on each method's anharmonic curves. All take HSE06's electron–phonon coupling with the bands within 26 meV of the edge, uncorrected for the cell's charge, and a point charge's Sommerfeld factor at HSE06's harmonic mean mass. That analysis is by our own code. There is no spin–orbit coupling, dispersion term, vibrational entropy or narrowing of the gap by vibrations.", "lab_check": {"result": "This kind missed most of the marks that were set before it was compared with measurements. Only its levels passed. The figures are HSE06's, mostly for Si, Ge and GaN, and no gate oxide or silicon nitride was checked.", "levels": "Passed in HSE06 and DD-r²SCAN, and missed in the other two. 55 of 57 were found, and missed by 0.13 eV on average (10% of the gap), and by up to 0.67. DD-r²SCAN's missed by 0.13, HISS's by 0.18 and r²SCAN's by 0.28. Differences within a host missed by 0.14 eV, which is 90% of their mean size, though those over 0.2 eV had the right sign in 93% of pairs. The only three in oxides (Ga₂O₃ and ZnO) were all about 0.4 eV too shallow (34 to 71% of their depth). HSE06's gaps of GaN and AlN are 8% too narrow, and the other hybrids' 5 to 16% too wide. Oxides' gaps may be further off.", "relaxation_energies": "Missed. 20 were too large by 0.17 eV on average (53% of the measured mean), as an offset and not a factor, and the other hybrids' were larger still. In GaN about 0.07 eV of that comes from how the measured ones are defined. Changes within a host were good to 28%, and those over 0.1 eV had the right sign in 96% of pairs. Ten phonon energies were 37% too low, largely as they leave out the ions beyond the cell.", "light": "Missed. All 16 energies were too low, by 0.45 eV on average (17%; DD-r²SCAN's missed by 12% and HISS's by 11%) and by up to 1.3 in ZnO, though changes over 0.2 eV within a host all had the right sign. Ten widths in GaN were within 11% on average, but their order was unreliable.", "cross_sections": "Missed badly. 30 of 44 got a value. The 16 that release under three times their relaxation energy were off by a median factor of 10, and by up to 10⁵. The other 14 were off by a median factor of about 6,000, and by up to 10¹⁰ or more, nearly all too low, as were all 7 at attractive centres.", "barriers": "Missed. The cross-sections' own had a value for only 11, which missed by 0.02 eV on average, or as much as their size. Of the 16 classical barriers on the curves, 8 were under 0.1 eV, and the rest were 0.12 to 2.3 eV. So a high barrier or a small cross-section here doesn't show that the real capture is slow."}, "known_error": "A random sample, of 69 levels of 25 defects, was repeated in HSE06 in a cell about twice as large, at one k-point. In gaps over 2 eV the levels moved by 0.3% of the gap on average, the relaxation energies by 1.5% of their mean and the barriers by 5% of theirs. In narrower gaps those were 1.3%, 7% and 27%, the last mostly in a few cases. Cross-sections typically moved under twofold, but at worst by over 10⁵ (in Ge). By the later, fuller set of those repeats, about one in nine distances between the minima, and one in seven Huang–Rhys factors, moved by 10% or more. Searching 26 crossings in all coordinates changed their barriers by about 20% of their mean, and lowered 5 by over 0.1 eV. In a small cell, VASP's HSE06 repeated 172 sums of the two relaxation energies to 0.3% of their mean in the wider gaps, and to 0.5% in the narrower. In one more it ended in another electronic state, and was 55% higher. A barrier that rests on an extended curve is rough. Searching 61 defects again, with three times the random moves, found a lower state at 7 of their 183 stable charges (4%).", "definitions": "Q is the mass-weighted distance along the straight line from the higher charge's minimum (x = 0) to the lower's (x = 1). A charge's relaxation energy is its energy at the other's structure above its own minimum. Its phonon energy is from the cell's curvature along Q about that minimum, and its Huang–Rhys factor counts the phonons in its relaxation. A barrier on the curves is the least classical energy at which the two states meet, with the carrier at its band's edge. Tunnelling or a crossing off the line can make a real activation energy far lower, and a repulsive centre's field adds to it. Marcus's is (released − λ)²/4λ, for the mean relaxation energy λ, where the two are within twofold. A capture is inverted if it releases more than the final charge's relaxation energy. Light's energies are vertical ones, between the level and that band's edge. They're given where they lie in the gap and both charges keep the carrier on the defect, and don't show that it glows. A width is at half height, for a Gaussian. It takes one vibration along the line for all those in the cell, and so is narrower than they would give wherever soft and stiff ones both take part. A cross-section is for direct capture by many phonons alone, into one final structure, and is the coefficient over √(3kT/m), with the density-of-states mass. It leaves out capture through excited or hydrogen-like states, other vibrations, Auger capture and light, so a real one can be far larger. The carrier is taken to be in its band, though many oxides trap holes by themselves. A host's atom between the sites, with an empty site beside it, has sometimes just swung aside by about 1 Å, with its bonds whole. A small v is a vacancy.", "notes_with_values_in_HSE06_unless_they_name_another_method": ["Some of these results are doubtful; see the notes after them."], "band_gap_eV": {"HSE06": 8.11, "DD-r²SCAN": 10.15, "HISS": 9.45, "r²SCAN": 7.15}, "level_above_valence_band_eV": {"HSE06": 6.31, "DD-r²SCAN": 7.58, "HISS": 7.08, "r²SCAN": 5.67}, "distance_between_the_minima_u½Å": {"HSE06": 2.7, "DD-r²SCAN": 3.15, "HISS": 3.02, "r²SCAN": 2.67}, "longest_move_of_an_atom_Å": {"HSE06": 0.27, "DD-r²SCAN": 0.37, "HISS": 0.34, "r²SCAN": 0.26}, "part_of_each_relaxation_energy_from_ions_beyond_the_cell_eV": 0.39, "states": [{"charge": -2, "net_spin_μB": 1, "structure_in_HSE06": "One O lies between the sites, with 3 Al at 1.73 to 1.95 Å and 1 O at 2.12 Å. One Si lies between the sites, with 4 O at 1.68 to 1.79 Å. One O lies between the sites, with 1 Si at 1.72 Å, 3 Al at 1.83 to 1.93 Å and 4 O at 2.12 to 2.39 Å. A 4-fold site of O is empty, 1.03 Å from the O, 2.90 Å from the Si and 1.20 Å from the O. A 6-fold site of Al is empty, 4.17 Å from the O, 1.00 Å from the Si and 2.07 Å from the O. The two empty sites are 3.22 Å apart. Of the host's other atoms, these have drawn apart: O–Al from 1.97 to 2.76 Å.", "relaxation_energy_eV": {"HSE06": 2.09, "DD-r²SCAN": 2.27, "HISS": 2.28, "r²SCAN": 2.08}, "phonon_energy_meV": {"HSE06": 44, "DD-r²SCAN": 42, "HISS": 43, "r²SCAN": 44}, "Huang_Rhys_factor": {"HSE06": 42.0, "DD-r²SCAN": 48.0, "HISS": 47.0, "r²SCAN": 42.0}}, {"charge": -3, "net_spin_μB": 0, "structure_in_HSE06": "One O lies between the sites, with 4 Al at 1.77 to 2.02 Å and 3 O at 2.15 to 2.31 Å. One Si lies between the sites, with 4 O at 1.72 to 1.89 Å. One O lies between the sites, with 1 Si at 1.78 Å, 3 Al at 1.82 to 1.91 Å and 3 O at 2.15 to 2.26 Å. A 4-fold site of O is empty, 1.17 Å from the O, 2.87 Å from the Si and 1.11 Å from the O. A 6-fold site of Al is empty, 4.29 Å from the O, 1.18 Å from the Si and 2.16 Å from the O. The two empty sites are 3.22 Å apart. Of the host's other atoms, these have drawn apart: O–Al from 1.97 to 2.71 Å.", "relaxation_energy_eV": {"HSE06": 2.13, "DD-r²SCAN": 2.31, "HISS": 2.35, "r²SCAN": 2.06}, "phonon_energy_meV": {"HSE06": 51, "DD-r²SCAN": 48, "HISS": 50, "r²SCAN": 52}, "Huang_Rhys_factor": {"HSE06": 37.0, "DD-r²SCAN": 43.0, "HISS": 43.0, "r²SCAN": 36.0}}], "electron_capture": {"reaction": "Si_Al–O_i(-2) + e⁻ → Si_Al–O_i(-3)", "centre": "repulsive", "energy_released_eV": {"HSE06": 1.8, "DD-r²SCAN": 2.57, "HISS": 2.37, "r²SCAN": 1.48}, "barrier_on_the_curves_eV": {"HSE06": 0.02, "DD-r²SCAN": 0.01, "HISS": 0.0, "r²SCAN": 0.05}, "Marcus's_barrier_eV": {"HSE06": 0.01, "DD-r²SCAN": 0.01, "HISS": 0.0, "r²SCAN": 0.04}, "emitted_light_eV": {"DD-r²SCAN": 0.26}, "absorbed_light_that_frees_the_carrier_eV": {"HSE06": 3.89, "DD-r²SCAN": 4.84, "HISS": 4.65, "r²SCAN": 3.56}, "direct_multiphonon_cross_section_at_300_K_cm²": {"HSE06": 1.7e-17, "DD-r²SCAN": 3e-17, "HISS": 3.3e-17, "r²SCAN": 5.4e-18}, "its_range_among_the_hybrids_in_decades": 0.3, "in_HSE06": {"coupling_eV_per_u½Å": 0.13, "coupling_taken_at": "Si_Al–O_i(-3)", "Sommerfeld_factor_at_300_K": 0.00023, "coefficient_at_300_K_cm³_per_s": 3.1e-10, "cross_section_cm²": {"150 K": 1.4e-18, "450 K": 5e-17}, "its_activation_energy_near_300_K_eV": 0.08}}, "hole_capture": {"reaction": "Si_Al–O_i(-3) + h⁺ → Si_Al–O_i(-2)", "centre": "attractive", "energy_released_eV": {"HSE06": 6.31, "DD-r²SCAN": 7.58, "HISS": 7.08, "r²SCAN": 5.67}, "barrier_on_the_curves_eV": {"HSE06": "over 2.5", "DD-r²SCAN": "over 2.5", "HISS": "over 2.5", "r²SCAN": "not found, as too few points count"}, "Marcus's_barrier_eV": {"HSE06": 2.09, "DD-r²SCAN": "over 2.5", "HISS": 2.45, "r²SCAN": 1.56}, "emitted_light_eV": {"HSE06": 4.22, "DD-r²SCAN": 5.31, "HISS": 4.8, "r²SCAN": 3.59}, "its_width_at_0_K_eV": {"HSE06": 0.79, "DD-r²SCAN": 0.77, "HISS": 0.79, "r²SCAN": 0.79}, "absorbed_light_that_frees_the_carrier_eV": {"DD-r²SCAN": 9.89, "HISS": 9.43}, "doubts_on_the_cross_section": "In HSE06 the capture releases over three times its relaxation energy, where one vibration gives far too little, and other routes usually take over. An attractive centre often captures much faster through its hydrogen-like states.", "direct_multiphonon_cross_section_at_300_K_cm²": {"HSE06": "under 1e-24", "DD-r²SCAN": "under 1e-24", "HISS": "under 1e-24"}, "in_HSE06": {"coupling_eV_per_u½Å": 0.005, "coupling_taken_at": "Si_Al–O_i(-2)", "Sommerfeld_factor_at_300_K": 46.0}}, "agreement_between_methods": {"the_level_lies": {"in the gap's upper half": "HSE06, DD-r²SCAN, HISS and r²SCAN"}, "the_lower_barrier_on_the_curves_is": {"the electron's": "HSE06, DD-r²SCAN and HISS"}, "the_electron's_capture_is": {"not inverted": "HSE06 and r²SCAN", "inverted": "DD-r²SCAN and HISS"}, "the_hole's_capture_is": {"inverted": "HSE06, DD-r²SCAN, HISS and r²SCAN"}, "range_of_λ_among_the_hybrids_as_percent_of_its_mean": 9}, "atoms_in_HSE06": {"orbital_that_takes_the_carrier": "By Löwdin's projections at x = 0.5 and one k-point, which can make like atoms differ, it has 43% on Si1 (mostly p), 13% on Al6 (mostly p), 7% on O10 (mostly p) and 6% on O11 (mostly p), and 2% on the half of the atoms that is furthest from the defect.", "bonds_and_near_distances_that_change_most_Å_from_-2_to_-3": ["Al5–O2 2.426 → 2.019", "Al5–O14 2.077 → 2.342", "Al5–O15 2.044 → 2.279", "Al6–O17 2.028 → 2.262", "Al6–O16 2.021 → 2.219", "Al5–O13 2.015 → 2.137"], "columns": "atom | place at x = 0, in Å from the defect's middle | move to x = 1, in Å | moments at x = 0 and 1, in μB | Bader charges likewise", "nearest_atoms": ["Si1 | -0.83 -1.39 0.16 | 0.01 0.05 0.17 | 0.41 0.00 | 2.55 1.82", "O1 | -0.03 0.12 -0.05 | 0.06 0.07 0.01 | 0.04 0.00 | -1.74 -1.75", "O2 | 1.09 1.76 0.68 | 0.07 0.06 0.12 | 0.00 0.00 | -1.69 -1.70", "O3 | -2.10 -0.39 -0.33 | 0.03 0.03 0.00 | 0.05 0.00 | -1.69 -1.70", "O4 | 0.80 -1.94 0.05 | 0.02 0.02 -0.01 | 0.05 0.00 | -1.72 -1.72", "Al1 | 1.58 2.61 -0.75 | -0.01 -0.01 0.02 | 0.00 0.00 | 2.58 2.58", "Al2 | 1.56 -0.02 0.92 | 0.03 -0.01 0.04 | 0.01 0.00 | 2.59 2.59", "O5 | -1.72 -2.94 0.03 | -0.03 -0.02 0.01 | 0.05 0.00 | -1.72 -1.72", "Al3 | -0.92 0.95 -1.41 | -0.02 -0.05 0.01 | 0.01 0.00 | 2.59 2.59", "Al4 | -0.67 1.27 1.36 | -0.03 -0.01 0.01 | 0.01 0.00 | 2.58 2.58", "O6 | -0.08 -2.97 -2.28 | 0.00 -0.01 -0.01 | 0.00 0.00 | -1.71 -1.71", "O7 | -0.15 -0.31 -2.39 | 0.01 -0.01 0.00 | 0.00 0.00 | -1.70 -1.71", "O8 | -2.43 -1.72 -2.38 | 0.00 0.01 0.00 | 0.00 0.00 | -1.70 -1.71", "O9 | -0.19 2.73 2.33 | -0.05 0.02 0.00 | 0.00 0.00 | -1.73 -1.74", "O10 | 0.17 -0.11 2.34 | 0.10 0.13 0.05 | 0.07 0.00 | -1.74 -1.75", "Al5 | 1.55 2.49 2.95 | -0.02 -0.08 -0.25 | 0.00 0.00 | 2.59 2.59", "O11 | -2.59 -1.53 2.23 | -0.13 -0.03 0.05 | 0.07 0.00 | -1.74 -1.74", "Al6 | -0.83 -1.57 2.96 | -0.01 0.07 -0.24 | 0.09 0.00 | 2.57 2.53", "O12 | -0.08 -3.14 2.22 | 0.03 -0.06 0.02 | 0.04 0.00 | -1.74 -1.74", "O13 | 0.83 1.27 4.38 | 0.01 0.02 0.01 | 0.00 0.00 | -1.73 -1.72", "O14 | 0.82 3.80 4.38 | -0.02 0.03 0.02 | 0.00 0.00 | -1.72 -1.72", "O15 | 3.01 2.53 4.38 | 0.03 0.00 0.02 | 0.00 0.00 | -1.72 -1.72", "O16 | 0.63 -1.62 4.36 | 0.02 0.00 0.00 | 0.00 0.00 | -1.73 -1.72", "O17 | -1.57 -2.86 4.34 | -0.02 -0.02 0.01 | 0.00 0.00 | -1.73 -1.72"]}, "curves_in_HSE06": {"columns": "x | Q in u½Å | the cell's energy in eV above its own minimum, of Si_Al–O_i(-2) | of Si_Al–O_i(-3). Brackets mark a point that the curve leaves out, as one charge's electrons are changing their state there or before it, and a dash one that wasn't obtained.", "points": ["-1.16 | -3.15 | 2.607 | (5.550)", "-0.87 | -2.36 | 1.415 | (4.482)", "-0.58 | -1.58 | 0.613 | (3.544)", "-0.29 | -0.78 | 0.146 | 2.623", "0.00 | 0.00 | 0.000 | 1.735", "0.25 | 0.68 | 0.106 | 1.047", "0.50 | 1.35 | 0.419 | 0.497", "0.75 | 2.03 | 0.943 | 0.133", "1.00 | 2.70 | 1.698 | 0.000", "1.26 | 3.41 | 2.770 | 0.171", "1.48 | 4.01 | 3.946 | 0.631", "1.70 | 4.59 | 5.389 | 1.437", "1.90 | 5.14 | 7.116 | 2.646"]}, "repeats": {"HSE06_in_80_sites_at_one_k_point": {"note": "An atom ended 0.3 Å from its start.", "level_above_valence_band_eV": 6.56, "distance_u½Å": 2.15, "relaxation_energies_eV": [2.1, 2.18], "barriers_eV": {"electron": 0.05, "hole": "over 2.5"}, "sum_of_that_cell's_own_two_relaxation_energies_at_those_structures_eV": {"HSE06 in our DFT code": 3.227, "HSE06 in VASP 6.6.1, at 600 eV": 3.227}}}, "host_crystal": {"primitive_cell_Å": ["-4.7596 0.0000 0.0000", "2.3798 -4.1219 0.0000", "-2.3798 1.3740 4.3321"], "supercell_matrix": [[-2, -3, -1], [0, 2, -1], [3, 0, -1]], "nearest_image_Å": 12.7, "means_over_directions_in_r²SCAN": {"optical_permittivity": 3.1, "static_permittivity": 10.1, "mean_longitudinal_optical_phonon_meV": 108}, "masses_of_one_band_and_valley_in_HSE06": {"electron": {"density_of_states": 0.38, "harmonic_mean": 0.38}, "hole": {"density_of_states": 2.1, "harmonic_mean": 0.9}}}, "notes_on_the_results": {"notes_with_values_in_HSE06_unless_they_name_another_method": ["This Si_Al–O_i(-2) lies 0.97 eV above the lowest that was found at that charge, and so is metastable. The level between the two charges' lowest states is at 7.29 eV from the valence band's edge.", "Si_Al–O_i(-2) is never the lowest charge (a negative U), by at least 0.03 eV: -1 and -3 are equal at 7.32 eV from the valence band's edge.", "In Si_Al–O_i(-3), Si has left its site."]}, "run_times": ["HSE06 relaxation and search for lower electronic states in our DFT code, 4 runs (191 atoms): 20 to 27 s each on one H100.", "HSE06 in our DFT code: both charges' relaxations, the points of both curves, and the searches for lower electronic states, 2 runs (81 to 191 atoms): 67 to 135 s each on one H100.", "HSE06 relaxation of the perfect supercell, and band edges in the primitive cell, in our DFT code, 2 runs (80 to 190 atoms): 9 to 22 s each on one H200.", "HSE06 electron–phonon couplings with the band edges in our DFT code (191 atoms): 104 s on one H100.", "DD-r²SCAN in our DFT code: both charges' relaxations, the points of both curves, and the searches for lower electronic states (191 atoms): 183 s on one H100.", "DD-r²SCAN relaxation of the perfect supercell, and band edges in the primitive cell, in our DFT code (190 atoms): 14 s on one H200.", "HISS in our DFT code: both charges' relaxations, the points of both curves, and the searches for lower electronic states (191 atoms): 196 s on one H100.", "HISS relaxation of the perfect supercell, and band edges in the primitive cell, in our DFT code (190 atoms): 28 s on one H200.", "r²SCAN in our DFT code: both charges' relaxations, the points of both curves, and the searches for lower electronic states (191 atoms): 799 s on 32 vCPUs (AMD EPYC 9755).", "r²SCAN relaxation of the perfect supercell, and band edges in the primitive cell, in our DFT code (190 atoms): 12 s on 32 vCPUs (AMD EPYC)."]}